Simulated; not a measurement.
{"formula": "LuBiO4", "space_group": "P2/c", "property": "orbital make-up of the electronic states", "method": {"name": "r²SCAN, with Löwdin's projections of the states", "program": "our DFT code", "known_error": "In our tests on 61 crystals, our DFT code and VASP agreed within 0.05 eV on a centre and 1 point on a share nine times in ten, but another choice of orbitals often changes a share by 10 to 60% of itself, and typically moves a centre by 0.1 eV, or by 0.3 for an early metal's d and 0.7 for a metal's p."}, "notes": ["Our DFT code projects the states on free atoms' orbitals, made orthogonal by Löwdin's method, and our own script averages over energy, so counts and shares are approximate.", "A shell's centre is the mean energy of the middle 80% of its filled states, over all its element's atoms, and its marks are the means around their 10% and 90% points. Its count includes its share of the bonds, so a formally empty shell has one too.", "What a shell has below the lowest energy that is counted, as in the 2s bands of N, O and F, is left out, so its count can be short.", "Energies are from the valence-band top, and states are counted down to −12 eV, or −17 for Bi 6s. A shell may have gaps between its marks, so its centre is a mean and needn't be a level. Weight in a distant band can pull a mark far out, and the centre too.", "The shares of the highest filled and the lowest empty state are means over any states that are degenerate with them. Those within 0.3 eV can differ, since a flatter band nearby can outweigh that state.", "The rest of the states lies in shells that aren't named, such as most elements' outer s, or in no orbital, as between the atoms. Most metals' empty p shells aren't projected on, so their neighbours' counts and shares take in part of that weight.", "The d shell of Lu is wide enough to take in part of the neighbours' states, so its weight in the filled states can be too high.", "r²SCAN puts Lu's filled 4f levels too high, so their centre is too shallow, and their share of the highest filled states can be too high.", "These states are calculated without spin–orbit coupling, which would split Bi 6p and Lu 4f."], "values": {"filled_shells": {"Lu 5d": {"electrons_per_atom": 1.1, "centre_eV": -2.64, "lower_mark_eV": -4.9, "upper_mark_eV": -0.8}, "Lu 4f": {"electrons_per_atom": 14.0, "centre_eV": -1.62, "lower_mark_eV": -2.0, "upper_mark_eV": -1.1}, "Bi 6s": {"electrons_per_atom": 1.0, "centre_eV": -8.59, "lower_mark_eV": -9.3, "upper_mark_eV": -6.6}, "Bi 6p": {"electrons_per_atom": 1.1, "centre_eV": -3.91, "lower_mark_eV": -4.7, "upper_mark_eV": -2.1}, "O 2p": {"electrons_per_atom": 4.9, "centre_eV": -2.06, "lower_mark_eV": -4.6, "upper_mark_eV": -0.5}}, "shares_within_0.3_eV_of_the_valence_band_top_percent": {"O 2p": 87, "Lu 4f": 10, "Lu 5d": 1, "the rest": 1}, "shares_within_0.3_eV_of_the_conduction_band_bottom_percent": {"O 2p": 56, "Bi 6s": 23, "Lu 5d": 2, "the rest": 18}, "shares_of_the_highest_filled_state_percent": {"O 2p": 92, "Lu 4f": 6, "the rest": 1}, "shares_of_the_lowest_empty_state_percent": {"O 2p": 53, "Bi 6s": 23, "Lu 5d": 1, "the rest": 23}}, "structure": {"cell": {"a": 5.184, "b": 5.415, "c": 5.404, "beta": 92.38}, "sites": [["Lu", "2e", 0, 0.2413, 0.25], ["Bi", "2f", 0.5, 0.7318, 0.25], ["O", "4g", 0.2424, 0.0502, 0.5575], ["O", "4g", 0.2463, 0.4542, -0.0341]], "relaxed_in": "r²SCAN", "starting_structure": "a calculated one, made by putting other elements into a structure from the Materials Project or the Crystallography Open Database and relaxing it with the learned potential PET-OMat"}, "ground_state": {"method": "r²SCAN", "program": "our DFT code", "energy_above_hull_meV_per_atom": 0, "magnetic_order": "none"}, "notes_on_the_results": {"notes": ["The remaining notes are on the crystal's structure and ground state.", "At its size, the gap in r²SCAN is typically 20 to 40% too narrow, by our tests, and can be under half the real one."]}, "run_times": {"this_property": ["Our DFT code, r²SCAN single point with density of states (12 atoms, 6×6×6 k-mesh, 1,210-point k-mesh for the density of states): 26 s on 16 vCPUs (AMD EPYC)."]}}